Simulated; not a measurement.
{"formula": "Bi12SiO20", "space_group": "I23", "property": "the band gap in LAK, TASK, mTASK or HLE17, semilocal stand-ins for a hybrid", "method": {"name": "a meta-GGA made for gaps, starting from the crystal as relaxed in r²SCAN", "program": "VASP 6.6.1", "settings": {"functional": "HLE17"}, "run_in": "HLE17", "in_general": "Each meta-GGA is self-consistent on the ground state's structure and magnetic order, without spin–orbit coupling. Against measured gaps, our mean signed errors for s–p semiconductors and for insulators over 4.5 eV were: TASK +0.1 and −0.5 eV, mTASK +0.4 and +0.5, LAK −0.2 and −2.4, HLE17 −0.3 and −1.7, and r²SCAN −0.6 and −2.5. All were low for oxides with empty d shells, and TASK averaged −0.7 in oxides and fluorides. VASP gives the levels, and our own scripts find the band edges. Any check in GPAW calls Libxc through a wrapper of our own for LAK and HLE17, and makes some of its PAW files afresh.", "caveats": ["HLE17's authors scaled its exchange and correlation empirically, partly to match semiconductors' measured band gaps, and this crystal may have been among those used."]}, "structure": {"cell": {"a": 10.147}, "sites": [["Bi", "24f", 0.0162, 0.1759, 0.3178], ["Si", "2a", 0, 0, 0], ["O", "8c", 0.1972, 0.1972, 0.1972], ["O", "8c", 0.4061, 0.4061, 0.4061], ["O", "24f", 0.0136, 0.3667, 0.7503]], "relaxed_in": "r²SCAN", "starting_structure": "a measured one from the Crystallography Open Database"}, "values": {"band_gap_in_HLE17_in_eV": 3.29, "excess_of_the_least_direct_gap_over_the_band_gap_in_HLE17_in_eV": 0.24}, "notes_on_the_results": {"notes": ["Band gap in HLE17, by VASP, on the structure that r²SCAN gave: 3.29 eV, indirect, from Γ to a point near k = (0.87, 0, 0). The least direct gap is 3.53 eV, at a point near k = (0.6, 0, 0). Here k is in the reciprocal axes of the conventional cell.", "Band gap in r²SCAN itself, by our DFT code in the ground state: 2.91 eV, indirect, from Γ to H."]}, "run_times": {"this_calculation": ["VASP, HLE17 ground state and band-edge search (33 atoms, 3×3×3 k-mesh): 26 min on 16 vCPUs (AMD EPYC)."]}}